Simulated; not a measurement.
{"formula": "SrCuVSe3", "space_group": "P2_1/m", "property": "magnetic moments under pressure", "method": {"name": "r²SCAN, from cells of slightly less and more volume with the shape and atoms relaxed, at 0 K", "program": "dft", "known_error": "In our tests of r²SCAN on three strongly magnetic metals, the net moment's fall with pressure was within 12% of the measured one in two of them, but three times too small in YFe₂, and in 29 crystals whose d ln m/d ln V was 1 or more, another meta-GGA found no magnetic order in half, and typically differed by a factor of two in the rest."}, "notes": ["The remaining notes are on the crystal's structure and ground state.", "Without a U, r²SCAN can turn an insulating sulfide or selenide with moments into a metal, as r²SCAN did GaV₄S₈ in our tests, though most such metals had no gap in HSE06 either.", "r²SCAN can give a metal moments that are too large, or that the real one lacks, and can choose the wrong order."], "caution": "Some of these results are doubtful; see the notes after them.", "structure": {"cell": {"a": 7.908, "b": 3.932, "c": 8.907, "beta": 106.58}, "sites": [["Sr", "2e", 0.2098, 0.25, 0.2469], ["Cu", "2e", 0.082, 0.25, 0.5897], ["V", "2e", 0.6797, 0.25, 0.1595], ["Se", "2e", 0.1093, 0.25, 0.8645], ["Se", "2e", 0.5461, 0.25, 0.8547], ["Se", "2e", 0.7565, 0.25, 0.4623]], "relaxed_in": "r²SCAN", "starting_structure": "a calculated one from the Open Quantum Materials Database"}, "values": {"log_moment_slope_with_log_volume": 0.62, "hydrostatic_bulk_modulus_GPa": 53.6}, "ground_state": {"method": "r²SCAN", "program": "dft", "energy_above_hull_meV_per_atom": 64, "magnetic_order": "ferromagnetic", "kind_of_order_is_decided_in_this_method": false}, "notes_on_the_results": {"notes": ["With 2% less and more volume (steps of 0.02 in ln V), and the shape and atoms relaxed, in the same magnetic order, the pressure changes by +1.11 and −1.03 GPa, which is a bulk modulus of 53.6 GPa. Each 1% of volume changes a by 0.54%, b by 0.23% and c by 0.24%, and the angles too.", "The integral of the spin density's size, which is 0.48 μB per atom, changes by −1.22% when squeezed and by +1.25% when stretched, so d ln m/d ln V is 0.62. The net moment doesn't change.", "Its elastic constants didn't settle whether the structure is mechanically stable, and these results are for it with its symmetry kept.", "The remaining notes are on the crystal's structure and ground state.", "The search of magnetic orders also led to another form, with space group P-1 and 22.10 Å³ per atom, which is 4 meV per atom lower.", "The magnetic order is undecided, since the lowest states are too close to rank with confidence."]}, "run_times": {"this_property": ["r²SCAN relaxation in a fixed cell, 9 runs (12 atoms, 336 k-points, spin-polarised): from 41 s (3 steps) to 2.7 min (4 steps) on 16 vCPUs, summing to 12 min."]}}